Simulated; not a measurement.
{"formula": "Rh2FeSn", "space_group": "Fm-3m", "property": "magnetic moments under pressure", "method": {"name": "r²SCAN, from cells of slightly less and more volume with the shape and atoms relaxed, at 0 K", "program": "dft", "known_error": "In our tests of r²SCAN on three strongly magnetic metals, the net moment's fall with pressure was within 12% of the measured one in two of them, but three times too small in YFe₂, and in 29 crystals whose d ln m/d ln V was 1 or more, another meta-GGA found no magnetic order in half, and typically differed by a factor of two in the rest."}, "notes": ["The values leave out spin–orbit coupling.", "The remaining notes are on the crystal's structure and ground state.", "r²SCAN puts the magnetic metals Cr, Fe and Co too low in energy beside many of their compounds, so one that has been made can seem unstable, most of all where that element is among its competing phases.", "r²SCAN can give a metal moments that are too large, or that the real one lacks, and can choose the wrong order."], "caution": "Some of these results are doubtful; see the notes after them.", "values": {"log_moment_slope_with_log_volume": 0.69, "hydrostatic_bulk_modulus_GPa": 193}, "structure": {"cell": {"a": 6.215}, "sites": [["Rh", "8c", 0.25, 0.25, 0.25], ["Fe", "4a", 0, 0, 0], ["Sn", "4b", 0.5, 0.5, 0.5]], "relaxed_in": "r²SCAN", "starting_structure": "a calculated one from the Materials Project"}, "ground_state": {"method": "r²SCAN", "program": "dft", "energy_above_hull_meV_per_atom": 53, "magnetic_order": "antiferromagnetic"}, "notes_on_the_results": {"notes": ["With 2% less and more volume (steps of 0.02 in ln V), and the shape and atoms relaxed, in the same magnetic order, the pressure changes by +4.06 and −3.67 GPa, which is a bulk modulus of 193 GPa.", "The integral of the spin density's size, which is 1.06 μB per atom, changes by −1.40% when squeezed and by +1.36% when stretched, so d ln m/d ln V is 0.69.", "In this method a strain lowers the structure's energy, so it is mechanically unstable, and these results are for it with its symmetry kept.", "The remaining notes are on the crystal's structure and ground state.", "The crystal lies 53 meV per atom above another structure of this formula, one from the Materials Project in space group I4/mmm.", "In its magnetic order, a distortion strains the crystal by up to 1.0% and shifts atoms by up to 0.04 Å, which is averaged out in the structure that is given."]}, "run_times": {"this_property": ["r²SCAN relaxation in a fixed cell, 5 runs (8 atoms, 864 k-points, spin-polarised): from 6 s (1 step) to 22 s (2 steps) on 16 vCPUs, summing to 70 s."]}}